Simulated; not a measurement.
{"formula": "Bi5FeTi3O15", "space_group": "Cm", "property": "effective masses", "method": {"name": "r²SCAN+U without spin–orbit coupling or phonons, as the bare bands' conductivity masses, averaged over each edge's carriers at 300 K", "program": "The DFT code and BoltzTraP2 26.3.1", "known_error": "We have no test on magnets, whose masses depend strongly on the functional and the U."}, "notes": ["A carrier's mass is the harmonic mean over directions.", "The distance to the next band is the least at one k-point, among the states within 0.1 eV of the edge.", "Spin–orbit coupling on its heavy atoms can change the masses markedly.", "The moments are held in their order, which a real crystal may have lost at 300 K. Another order, even of nearly the same energy, can halve or double a heavy mass.", "Values are capped at 50 mₑ. A heavier mass is only rough, and the interpolation's noise can make it far too light.", "These masses can depend strongly on the U, and with the same U two codes differed by a quarter in one of our tests. Real carriers in such a crystal may hop as small polarons, which are left out.", "The remaining notes are on the crystal's structure and ground state.", "In our tests on oxides, the gap in r²SCAN with a U missed measured ones by 0.5 eV on average, and was about as often too wide as too narrow.", "With spin–orbit coupling a gap in r²SCAN+U is usually too narrow, so it needn't be nearer the real one than the gap without.", "r²SCAN+U can choose the wrong magnetic order, or give one to a crystal that really has none."], "caution": "The crystal's structure or ground state is in some doubt; see the notes after the results.", "structure": {"cell": {"a": 5.62, "b": 5.491, "c": 20.637, "beta": 97.26}, "sites": [["Bi", "2a", 0, 0, 0], ["Bi", "2a", 0.0663, 0, 0.2295], ["Bi", "2a", 0.1681, 0, 0.4421], ["Bi", "2a", 0.2819, 0, 0.6407], ["Bi", "2a", 0.4236, 0, 0.8773], ["Fe", "2a", 0.6451, 0, 0.5303], ["Ti", "2a", 0.4604, 0, 0.1323], ["Ti", "2a", 0.5546, 0, 0.3319], ["Ti", "2a", 0.7585, 0, 0.7373], ["O", "2a", 0.3906, 0, 0.0446], ["O", "2a", 0.4552, 0, 0.237], ["O", "2a", 0.5458, 0, 0.426], ["O", "2a", 0.6546, 0, 0.6253], ["O", "2a", 0.7815, 0, 0.8222], ["O", "4b", 0.1579, 0.2483, 0.9357], ["O", "4b", 0.1795, 0.2408, 0.1475], ["O", "4b", 0.2561, 0.2399, 0.3297], ["O", "4b", 0.359, 0.2357, 0.5198], ["O", "4b", 0.4683, 0.2401, 0.7181]], "relaxed_in": "r²SCAN+U (U = 2.5 eV on Fe and 1.4 eV on Ti)", "starting_structure": "a calculated one from the Alexandria database"}, "values": {"electron_mass_mₑ": 2.2, "electron_masses_by_direction_mₑ": {"along b": 1.4, "along a": 1.6, "normal to the ab plane": "over 50"}, "electron_density_of_states_mass_mₑ": 2.1, "effective_density_of_conduction_states_at_300_K_per_cm3": 7.5e+19, "distance_to_the_next_conduction_band_of_its_spin_eV": 0.06, "hole_mass_mₑ": 1.1, "hole_masses_by_direction_mₑ": {"along b": 0.59, "along a": 1.1, "normal to the ab plane": "over 50"}, "hole_density_of_states_mass_mₑ": 1.4, "effective_density_of_valence_states_at_300_K_per_cm3": 4e+19, "distance_to_the_next_valence_band_of_its_spin_eV": 0.38}, "ground_state": {"method": "r²SCAN+U", "program": "dft", "energy_above_hull_meV_per_atom": 24, "magnetic_order": "antiferromagnetic"}, "notes_on_the_results": {"notes": ["Electrons: 1.37 mₑ along b, 1.59 along a and over 1000 normal to the ab plane, with a harmonic mean of 2.20. Their density-of-states mass, with all bands and valleys, is 2.07 mₑ. At the edge's own wavevector, the next band of its spin lies 0.10 eV higher. Among the states within 0.1 eV of the edge, that vertical distance falls to about 0.06 eV.", "Holes: 0.59 mₑ along b, 1.07 along a and over 57000 normal to the ab plane, with a harmonic mean of 1.14. Their density-of-states mass, with all bands and valleys, is 1.37 mₑ. At the edge's own wavevector, the next band of its spin lies 0.53 eV lower. Among the states within 0.1 eV of the edge, that vertical distance falls to about 0.38 eV.", "The magnetic cell is twice as large as the crystal's primitive cell. That folds the bands, so the next band can be the same one, brought from another wavevector.", "The remaining notes are on the crystal's structure and ground state.", "Another structure of this formula, one from the Materials Project in space group P2_1, lies 14 meV per atom below the crystal.", "The ground state's band edges weren't searched for again with spin–orbit coupling, so its gap with that may be too wide."]}, "run_times": {"this_property": ["r²SCAN+U single point with band energies, 9 runs (48 atoms, 64 k-points, spin-polarised): from 82 s (bands at 1 k-point) to 7.0 min (bands at 160 k-points) on 16 vCPUs (AMD EPYC), summing to 39 min.", "BoltzTraP2, band interpolation and Boltzmann transport (48 atoms, 18 bands, 399 irreducible k-points): 5 s on 4 vCPUs (AMD EPYC).", "Together these used 10 vCPU-hours."]}}